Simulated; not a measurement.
{"formula": "FeSn", "space_group": "P6/mmm", "property": "optical response and colour of a metal", "method": {"name": "r²SCAN", "program": "dft", "known_error": "In our tests on 21 metals, its reflectance near 633 nm missed the measured one by 4 percentage points in the median, but by 19 to 28 in copper, TiN and AuAl₂, and in an earlier test by 38 in VN."}, "notes": ["The spectrum is that of independent particles, without local fields or spin–orbit coupling. The free electrons' damping isn't calculated, but taken as 0.1 eV. The transitions between bands are smeared by 0.1 eV, and their lifetimes, which would smooth peaks and dips, are left out.", "A reflectance is a flat surface's at normal incidence, and the colour is that of its mirror reflection in daylight. They and ε are means over polarisations. The film is free-standing and has that mean ε, and the sunlight is AM1.5G. The sphere is far smaller than the wavelength, and a value for a range is a mean over photon energy.", "These are the figures of the magnetic order that is given, and can change much with that order. The plasma energy and colour can be far off if the moments are false.", "The lowest plasmon is taken as the first energy at which ε₁ rises through zero with an ε₂ under 2, or under 5 if that zero is sharp. The strongest peak of energy loss can lie far higher. Over 8 eV ε₁ often grazes zero, so the plasmon can be many eV wide, and another zero could have counted. Its energy hasn't been tested against measurement.", "The remaining notes are on the crystal's structure and ground state.", "r²SCAN puts the magnetic metals Cr, Fe and Co too low in energy beside many of their compounds, so one that has been made can seem unstable, most of all where that element is among its competing phases. r²SCAN puts grey tin, the reference for Sn, about 0.1 eV per atom too far below white tin, the metal (against the real difference in Mehl et al., arXiv:2010.07168). So a metal's formation energy can be about 0.1 eV too high for each Sn atom, as our fit to measured intermetallics also finds, with a wide scatter. That changes its energy above the hull only where elemental Sn is a competing phase.", "r²SCAN can give a metal moments that are too large, or that the real one lacks, and can choose the wrong order."], "values": {"unscreened_plasma_energy_of_free_electrons_eV": 4.9, "least_unscreened_plasma_energy_over_polarisations_eV": 4.51, "polarisation_of_plasmon_and_onset": "along c", "lowest_plasmon_eV": 15.58, "interband_onset_eV": null, "reflectance_percent": {"450 nm": 48, "550 nm": 53, "633 nm": 56, "650 nm": 57}, "permittivity_at_633_nm": {"ε1": -4.8, "ε2": 15}, "interband_ε2": {"0.5 eV": 66, "0.75 eV": 47, "1 eV": 37, "1.25 eV": 27, "1.5 eV": 18, "2 eV": 15, "3 eV": 8.5, "5 eV": 13}, "plasmonic_quality_−ε1/ε2_at_633_nm": 0.31, "colour_CIELAB": {"L*": 78, "a*": 0, "b*": 5, "C*": 5}, "sunlight_absorbed_by_an_opaque_piece_percent": 39, "daylight_through_a_10_nm_film_percent": 31, "width_of_hyperbolic_range_eV": 0.0, "absorption_of_a_small_sphere_in_water_um2_per_um3": {"400 to 700 nm": 21, "700 to 1350 nm": 5.7}, "mean_interband_ε2_from_800_to_2500_nm": 37}, "structure": {"cell": {"a": 5.31, "c": 4.515}, "sites": [["Fe", "3f", 0.5, 0, 0], ["Sn", "1a", 0, 0, 0], ["Sn", "2d", "1/3", "2/3", 0.5]], "relaxed_in": "r²SCAN", "starting_structure": "a measured one from the Crystallography Open Database"}, "measured": ["The measured plasma energy is 2.38 eV, along c, by optical reflectivity, on a single crystal (Ebad-Allah et al., arXiv:2404.12111, 2024).", "The measured plasma energy is 1.62 eV, in the basal plane, by optical reflectivity, on a single crystal (Ebad-Allah et al., arXiv:2404.12111, 2024)."], "ground_state": {"method": "r²SCAN", "program": "dft", "energy_above_hull_meV_per_atom": 69, "magnetic_order": "ferromagnetic"}, "notes_on_the_results": {"notes": ["The free electrons' plasma energy is 4.90 eV (4.5 across c and 5.6 along c). The plasmon is given for light polarised along c, where the crystal conducts best. That polarisation's ε₁ first rises through zero at 3.38 eV, but with an ε₂ of 6.3 that is too damped to count as a plasmon. The lowest zero that is sharp, or has little loss, is the plasmon at 15.58 eV.", "Up to 8 eV, the mean ε₂ of the transitions between bands has a local peak of 13 at 5.0 eV. For light polarised along c, the ε₂ of the transitions between bands is already over 1 at 0.3 eV, the lowest energy that is looked at, so no onset is given. A clear window, in which it stays under 1 just above the plasmon, is looked for only where the plasmon lies under 5 eV.", "At 633 nm, by axis, ε is −2.7 + 14i across c and −9.0 + 18i along c. Depending on the polarisation, it reflects 52% across c and 63% along c, a contrast of 11 points.", "Between 0.5 and 5 eV, a small sphere of it in water absorbs with its most prominent peak at 3.08 eV, where its cross-section for each volume is 34 μm² per μm³ and ε is −3.0 + 6.8i for the polarisation that absorbs most. The sphere's plasmon needs ε₁ near −3.5 and a small ε₂.", "From 2.88 eV to 3.37 eV, ε₁ is negative for one polarisation and positive for another, and that is the widest of several such stretches. But to count as hyperbolic it has to be larger in size than ε₂ in both, and no such range is 0.05 eV wide. Within that stretch it comes nearest at 3.16 eV, where ε is 2.9 + 8.8i across c and −2.1 + 6.3i along c."]}, "run_times": {"this_property": ["r²SCAN single point with independent-particle optics (6 atoms, 1,200 k-points, 48 empty bands, spin-polarised): 59 min on 4 vCPUs (Intel Xeon)."]}}